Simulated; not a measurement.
{"formula": "MnNbO4", "space_group": "I-4m2", "property": "Bader charges", "method": {"name": "r²SCAN+U (U = 1.7 eV on Mn), with Bader's analysis of the density", "program": "our DFT code", "known_error": "In our tests on over 100 crystals, our DFT code's and VASP's mean charges of an element differed by 0.01 e in the median, and by about 0.3 e at most, in perchlorates, where our DFT code's match a calculation with all the electrons."}, "notes": ["A Bader charge is not an oxidation state: in a salt it's usually smaller, and in an alloy it also counts how the atoms share the space.", "Our own script averages the atoms' charges, and gives any maximum of the density on a bond between two like atoms of a non-metal or metalloid to those atoms.", "Electrons between the atoms, as in an electride, count as an atom's unless the density has a maximum there.", "The remaining notes are on the crystal's structure and ground state.", "r²SCAN+U can choose the wrong magnetic order, or give one to a crystal that really has none."], "caution": "The crystal's structure or ground state is in some doubt; see the notes after the results.", "structure": {"cell": {"a": 3.822, "c": 10.136}, "sites": [["Mn", "2a", 0, 0, 0], ["Nb", "2c", 0, 0.5, 0.25], ["O", "4e", 0, 0, 0.2155], ["O", "4f", 0, 0.5, 0.049]], "relaxed_in": "r²SCAN+U (U = 1.7 eV on Mn)", "starting_structure": "a calculated one from the Materials Project"}, "values": {"mean_charges_e": {"Mn": 1.86, "Nb": 2.91, "O": -1.19}, "mean_basin_volumes_Å3": {"Mn": 8.3, "Nb": 9.0, "O": 14.2}}, "ground_state": {"method": "r²SCAN+U", "program": "our DFT code", "energy_above_hull_meV_per_atom": 72, "magnetic_order": "ferromagnetic", "kind_of_order_is_decided_in_this_method": false}, "notes_on_the_results": {"notes": ["The remaining notes are on the crystal's structure and ground state.", "Another structure of this formula, one built by analogy in space group Cmmm, lies 52 meV per atom below the crystal.", "The magnetic order is undecided, since the lowest states are too close to rank with confidence.", "The gap depends on the order: in r²SCAN+U and on the same k-points, another state, with opposed spins and no net moment, has a gap of 0.20 eV.", "The Mn ions lie on a symmetry axis and, by a rough count from the net moment, may have their d level partly filled, and no run started from a Jahn–Teller distortion that alternates from ion to ion. So r²SCAN+U could have missed a gap that needs such a distortion, or an order of the orbitals or charges.", "The crystal comes out as a metal with its U, which suits insulators: a U favours moments, and an order of charges or orbitals that would open a gap can be missed."]}, "run_times": {"this_property": ["Our DFT code, r²SCAN+U single point with Bader charges (6 atoms, 1,200 k-points, spin-polarised): 59 s on 4 vCPUs (Intel Xeon)."]}}